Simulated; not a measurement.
{"formula": "MgF2", "space_group": "P4_2/mnm", "property": "a dopant's or impurity's charge states, levels and formation energy", "of": {"defect": "interstitial Mn"}, "series": ["Guests between the atoms in MgF2 (P4_2/mnm)", "Mn between the atoms in different crystals"], "results": {"r²SCAN": {"method": {"name": "r²SCAN supercell at one k-point, searched from several starting structures in PBEsol, with more supplied afterwards, corrected for its size, and set against HSE06's band edges, with the energies of the states that are stable or nearly so from a larger supercell of 192 atoms", "program": "VASP 6.6.1 for the supercells and the alignment of the band edges, and our DFT code for the host's permittivities, gap in HSE06 and competing phases, with our own scripts for the search, the relaxations and the size correction", "known_error": "As it's run here, against 10 measured levels of interstitials (all in Si or Ge), this method was 0.08 eV off on average, or 7% of the gap (18% at worst), where guessing mid-gap is 27% off. Any that it didn't find in the gap (2) count as at its edge. That passed our mark. The tests of the method as it's run here weren't blind: the calculation, and our rules for which values count, were refined after results on those cases had been seen, though nothing was fitted to them. Formation energies were checked only for 8 interstitial 3d metals in Si, and were 0.43 eV (16%) from measured ones on average, and mostly too low.", "formation_energies": "They are VASP's, all lowered by 0.09 eV, which is our DFT code's difference from it on single points at a charge of +2, each with its own elements. That is because VASP's PAW files here are lighter. At a charge of +4 the shifted energy still lies about 0.41 eV above our DFT code's."}, "values": {"host_band_gap_in_HSE06_eV": 9.47, "stable_charges": [4, 3, 2, 1, -1], "further_charges_may_be_stable": true, "transition_levels": [{"charges": "+4/+3", "above_valence_band_eV": 0.52, "below_conduction_band_eV": 8.95}, {"charges": "+3/+2", "above_valence_band_eV": 2.27, "below_conduction_band_eV": 7.2}, {"charges": "+2/+1", "above_valence_band_eV": 6.77, "below_conduction_band_eV": 2.7}, {"charges": "+1/-1", "above_valence_band_eV": 8.3, "below_conduction_band_eV": 1.16}], "formation_energy_with_fermi_level_at_valence_band_top_eV": {"+4": -10.96, "+3": -10.44, "+2": -8.17, "+1": -1.4, "0": 6.92, "-1": 15.21}, "formation_energy_with_fermi_level_in_mid_gap_eV": 1.3, "growth_for_these_energies": {"favours_the_defect": "most", "chemical_potentials_from_elements_at_0_K_eV": {"Mn": 0.0}, "in_equilibrium_with": ["elemental Mn"]}, "unpaired_electrons": {"+4": 3, "+3": 4, "+2": 5, "+1": 4, "-1": 4}, "capture_of_a_carrier": {"charge_before": 1, "captures": "hole", "zero_phonon_line_eV": 6.77, "relaxation_energy_eV": 2.72, "mean_phonon_energy_meV": 42, "huang_rhys_factor": 65.4, "classical_barrier_to_nonradiative_capture_eV": 1.51, "emission_peak_if_radiative_eV": 4.05, "emission_width_at_300_K_eV": 0.97}}, "bader_charges": {"method": "Bader's partition of r²SCAN's density in our DFT code, on VASP's structures and spins, in units of e. They are usually much smaller than formal charges.", "by_the_cell's_charge": {"+4": {"guest": 2.27, "nearest_neighbours": [{"element": "F", "count": 6, "mean_charge": -0.69, "in_the_perfect_crystal": -0.9}]}, "+3": {"guest": 2.05, "nearest_neighbours": [{"element": "F", "count": 6, "mean_charge": -0.79, "in_the_perfect_crystal": -0.9}]}, "+2": {"guest": 1.62, "nearest_neighbours": [{"element": "F", "count": 4, "mean_charge": -0.86, "in_the_perfect_crystal": -0.9}]}, "+1": {"guest": 0.93, "nearest_neighbours": [{"element": "F", "count": 4, "mean_charge": -0.87, "in_the_perfect_crystal": -0.9}]}, "−1": {"guest": -0.43, "nearest_neighbours": [{"element": "Mg", "count": 1, "mean_charge": 1.69, "in_the_perfect_crystal": 1.8}, {"element": "F", "count": 4, "mean_charge": -0.9, "in_the_perfect_crystal": -0.9}]}}}, "second_code": {"method": "Our DFT code repeated the stable states in r²SCAN as single points on VASP's structures and spins, with its own PAW files and its own energies of the elements. It then searched each for a lower electronic state, with the spin free and the atoms held. The structures, the band edges, any change in a larger supercell and any hydrogen-like estimate are taken from the first calculation, so those aren't checked.", "levels_above_valence_band": {"(+4/+3)": {"VASP_eV": 0.52, "dft_eV": 0.74, "difference_as_percent_of_the_gap": 2.3}, "(+3/+2)": {"VASP_eV": 2.27, "dft_eV": 2.47, "difference_as_percent_of_the_gap": 2.1}, "(+2/+1)": {"VASP_eV": 6.77, "dft_eV": 6.83, "difference_as_percent_of_the_gap": 0.6}, "(+1/−1)": {"VASP_eV": 8.3, "dft_eV": 8.3, "difference_as_percent_of_the_gap": 0.0}}, "formation_energy_from_the_elements_in_mid_gap": {"VASP_eV": 1.39, "dft_eV": 1.3, "difference_as_percent": -6.5}, "search_by_charge": {"+4": "It found no state more than 0.05 eV lower.", "+3": "It found no state more than 0.05 eV lower.", "+2": "It found no state more than 0.05 eV lower.", "+1": "It found no state more than 0.05 eV lower.", "−1": "It found no state more than 0.05 eV lower."}}}, "HSE06": {"method": {"name": "HSE06 supercell at one k-point, with the atoms relaxed from where r²SCAN left them after a search in PBEsol, and also from where the other hybrid did, and from the structures that were supplied afterwards, and corrected for its size, with r²SCAN's changes of energy in a larger supercell of 192 atoms", "program": "Our DFT code, after the semilocal runs in VASP 6.6.1, with our own scripts for the search, the relaxations and the size correction", "known_error": "As it's run here, against 9 measured levels of interstitials (all in Si or Ge), this method was 0.13 eV off on average, or 12% of the gap (28% at worst), where guessing mid-gap is 26% off. Any that it didn't find in the gap (2) count as at its edge. That missed our pass mark, since it lacked over a fifth of the levels. It gave no value for 1 more. The tests of the method as it's run here weren't blind: the calculation, and our rules for which values count, were refined after results on those cases had been seen, though nothing was fitted to them."}, "values": {"host_band_gap_eV": 9.47, "stable_charges": [4, 3, 2, 1, 0, -1], "further_charges_may_be_stable": true, "transition_levels": [{"charges": "+4/+3", "above_valence_band_eV": 0.1, "below_conduction_band_eV": 9.37}, {"charges": "+3/+2", "above_valence_band_eV": 2.19, "below_conduction_band_eV": 7.28}, {"charges": "+2/+1", "above_valence_band_eV": 7.0, "below_conduction_band_eV": 2.47}, {"charges": "+1/0", "above_valence_band_eV": 8.35, "below_conduction_band_eV": 1.12}, {"charges": "0/-1", "above_valence_band_eV": 8.38, "below_conduction_band_eV": 1.08}], "capture_of_a_carrier": {"charge_before": 1, "captures": "hole", "zero_phonon_line_eV": 7.0, "relaxation_energy_eV": 2.64, "mean_phonon_energy_meV": 41, "huang_rhys_factor": 64.1, "classical_barrier_to_nonradiative_capture_eV": 1.8, "emission_peak_if_radiative_eV": 4.36, "emission_width_at_300_K_eV": 0.95}}}, "DD-RSH-CAM": {"method": {"name": "DD-RSH-CAM supercell at one k-point, with the atoms relaxed from where r²SCAN left them after a search in PBEsol, and also from where the other hybrid did, and from the structures that were supplied afterwards, and corrected for its size, with r²SCAN's changes of energy in a larger supercell of 192 atoms", "program": "Our DFT code, after the semilocal runs in VASP 6.6.1, with our own scripts for the search, the relaxations and the size correction", "known_error": "As it's run here, against 9 measured levels of interstitials (all in Si or Ge), this method was 0.23 eV off on average, or 20% of the gap (54% at worst), and mostly too high, where guessing mid-gap is 26% off. Any that it didn't find in the gap (2) count as at its edge. That missed our pass mark, since it lacked over a fifth of the levels. It gave no value for 1 more. The tests of the method as it's run here weren't blind: the calculation, and our rules for which values count, were refined after results on those cases had been seen, though nothing was fitted to them."}, "values": {"host_band_gap_eV": 14.21, "stable_charges": [4, 3, 2, 1, 0, -1], "further_charges_may_be_stable": true, "transition_levels": [{"charges": "+4/+3", "above_valence_band_eV": 2.08, "below_conduction_band_eV": 12.13}, {"charges": "+3/+2", "above_valence_band_eV": 4.88, "below_conduction_band_eV": 9.33}, {"charges": "+2/+1", "above_valence_band_eV": 10.81, "below_conduction_band_eV": 3.41}, {"charges": "+1/0", "above_valence_band_eV": 11.61, "below_conduction_band_eV": 2.6}, {"charges": "0/-1", "above_valence_band_eV": 12.6, "below_conduction_band_eV": 1.61}], "capture_of_a_carrier": {"charge_before": 3, "captures": "electron", "zero_phonon_line_eV": 9.33, "relaxation_energy_eV": 2.83, "mean_phonon_energy_meV": null, "huang_rhys_factor": null, "classical_barrier_to_nonradiative_capture_eV": null, "emission_peak_if_radiative_eV": 6.5, "emission_width_at_300_K_eV": null}}}}, "agreement": "The functionals r²SCAN, HSE06 and DD-RSH-CAM agree that this defect can turn positive (a donor level) or negative (an acceptor level), but not on its charges: in r²SCAN it is stable at a charge of +4, +3, +2, +1 and −1; in HSE06 and DD-RSH-CAM at +4, +3, +2, +1, 0 and −1. A level counts here however deep it is, and needn't dope the crystal. Further charges may be stable in each. Of the levels that can be compared, (+4/+3) differs most: r²SCAN, HSE06 and DD-RSH-CAM put it 5%, 1% and 15% of the way up their gaps, and differ by 14% of the gap. These results aren't independent: they share the structures that were supplied, the hybrids otherwise start from r²SCAN's structures and spins, or from each other's, and try no other charge, and r²SCAN takes HSE06's band edges. At a charge of +5 their spins differ, with a net moment of 0 μB in r²SCAN, 2 μB in HSE06 and 2 μB in DD-RSH-CAM.", "formation_energy_from_the_elements_in_mid_gap": {"about": "The guest comes from its element at 0 K, and any atom that it replaces returns to its own, so no compound limits their chemical potentials. The Fermi level is in the middle of HSE06's gap, and each method has its own lowest charge there. The elements have r²SCAN's structures and magnetic orders in each method, but for weak moments and moves worth under 0.05 eV, and any change that r²SCAN found in a larger supercell is added in each. Unless it's noted otherwise, the r²SCAN and rev-vdW-DF2 values are VASP's, shifted by our DFT code's difference from it on single points in r²SCAN. The HSE06 value comes from the same code and supercells as its levels, with no dispersion forces. The rev-vdW-DF2 value comes from single points in VASP on r²SCAN's structures and spins, at each charge within 0.5 eV of the lowest in r²SCAN. HSE06's and rev-vdW-DF2's formation energies haven't been checked against measurements. HSE06's value rests on elemental Mn, and a hybrid is poorly suited to a magnetic metal.", "r²SCAN": {"program": "VASP, shifted towards our DFT code", "charge": 2, "energy_eV": 1.3}, "HSE06": {"program": "our DFT code", "charge": 2, "energy_eV": 0.68, "by_charge_with_fermi_level_at_valence_band_top_eV": {"+4": -11.07, "+3": -10.97, "+2": -8.79, "+1": -1.79, "0": 6.56, "−1": 14.94}}, "rev-vdW-DF2": {"program": "VASP, shifted towards our DFT code", "charge": 2, "energy_eV": 2.46}, "agreement": {"on_the_sign": "they agree", "spread_eV": 1.78, "spread_as_percent_of_the_mean_size": 120}}, "explaining_quantities": {"about": "These are for the first supercell, and the charges that came out stable, except those whose energy is only an estimate. Each functional relaxes from the last one's structure, and stops once it's predicted to gain under 8 meV more (16 in r²SCAN, after its first step), so distances may be a few hundredths of an Å off its own minimum, or still the last one's. One k-point can split bonds that should be equal, by as much as 6% for a soft centre in a narrow gap, and so a splitting of that size doesn't show a real distortion. A guest's move off its site may be false too. Orbitals are Kohn–Sham ones at the supercell's one k-point, which misses the band edges, and count from that functional's own valence-band top with no correction for the cell's charge, so they aren't transition levels. The nearest atoms needn't all be bonded.", "host_band_edges_on_r²SCAN's_structure_with_the_mean_potentials_aligned": {"r²SCAN": {"valence_band_top_eV": 0.0, "conduction_band_bottom_eV": 8.05}, "HSE06": {"valence_band_top_eV": -1.13, "conduction_band_bottom_eV": 8.34}}, "host_static_permittivity_in_r²SCAN_principal_values": [4.6, 5.4, 5.4], "r²SCAN": {"moments_and_shares": "within VASP's atomic spheres", "by_charge": {"+4": {"nearest_atoms_Å": {"F": [1.8, 1.8, 1.82, 1.83, 1.84, 1.84]}, "largest_move_of_a_host_atom_Å": 1.91, "the_cell's_moment_μB": 3, "moment_on_the_guest_μB": 2.79, "highest_filled_orbital": {"eV": -0.19, "percent_on_the_guest": 0}, "lowest_empty_orbital": {"eV": 2.04, "percent_on_the_guest": 68}}, "+3": {"no_atom_moved_in_this_functional": true, "nearest_atoms_Å": {"F": [1.84, 1.89, 1.89, 1.92, 2.0, 2.18]}, "largest_move_of_a_host_atom_Å": 2.83, "the_cell's_moment_μB": 4, "moment_on_the_guest_μB": 3.73, "highest_filled_orbital": {"eV": 1.28, "percent_on_the_guest": 68}, "lowest_empty_orbital": {"eV": 2.52, "percent_on_the_guest": 72}}, "+2": {"nearest_atoms_Å": {"F": [1.97, 1.98, 1.98, 2.32, 2.45]}, "largest_move_of_a_host_atom_Å": 2.18, "the_cell's_moment_μB": 5, "moment_on_the_guest_μB": 4.59, "highest_filled_orbital": {"eV": 2.51, "percent_on_the_guest": 81}, "lowest_empty_orbital": {"eV": 6.94, "percent_on_the_guest": 95}}, "+1": {"nearest_atoms_Å": {"F": [1.94, 1.99, 1.99, 2.36]}, "largest_move_of_a_host_atom_Å": 1.3, "the_cell's_moment_μB": 4, "moment_on_the_guest_μB": 4.0, "highest_filled_orbital": {"eV": 5.8, "percent_on_the_guest": 75}, "lowest_empty_orbital": {"eV": 7.77, "percent_on_the_guest": 36}}, "-1": {"nearest_atoms_Å": {"F": [2.19, 2.22, 2.23, 2.63, 2.68], "Mg": [2.47, 2.69, 2.7]}, "largest_move_of_a_host_atom_Å": 2.63, "the_cell's_moment_μB": 4, "moment_on_the_guest_μB": 3.84, "highest_filled_orbital": {"eV": 6.99, "percent_on_the_guest": 83}, "lowest_empty_orbital": {"eV": 8.37, "percent_on_the_guest": 81}}}}, "HSE06": {"moments_and_shares": "Hirshfeld's and Voronoi's, in our DFT code", "by_charge": {"+4": {"nearest_atoms_Å": {"F": [1.78, 1.79, 1.81, 1.81, 1.82, 1.82]}, "largest_move_of_a_host_atom_Å": 1.9, "the_cell's_moment_μB": 3, "moment_on_the_guest_μB": 2.76, "highest_filled_orbital": {"eV": -0.2, "percent_on_the_guest": 0}, "lowest_empty_orbital": {"eV": 3.97, "percent_on_the_guest": 63}}, "+3": {"nearest_atoms_Å": {"F": [1.83, 1.87, 1.87, 1.89, 1.99, 2.17]}, "largest_move_of_a_host_atom_Å": 2.83, "the_cell's_moment_μB": 4, "moment_on_the_guest_μB": 3.66, "highest_filled_orbital": {"eV": 0.87, "percent_on_the_guest": 54}, "lowest_empty_orbital": {"eV": 4.86, "percent_on_the_guest": 70}}, "+2": {"nearest_atoms_Å": {"F": [1.94, 1.95, 1.96, 2.31]}, "largest_move_of_a_host_atom_Å": 2.18, "the_cell's_moment_μB": 5, "moment_on_the_guest_μB": 4.6, "highest_filled_orbital": {"eV": 2.37, "percent_on_the_guest": 73}, "lowest_empty_orbital": {"eV": 9.23, "percent_on_the_guest": 64}}, "+1": {"nearest_atoms_Å": {"F": [1.92, 1.97, 1.97, 2.33]}, "largest_move_of_a_host_atom_Å": 1.31, "the_cell's_moment_μB": 4, "moment_on_the_guest_μB": 3.98, "highest_filled_orbital": {"eV": 6.63, "percent_on_the_guest": 54}, "lowest_empty_orbital": {"eV": 9.4, "percent_on_the_guest": 17}}, "0": {"nearest_atoms_Å": {"F": [2.01, 2.12, 2.13, 2.36]}, "largest_move_of_a_host_atom_Å": 1.24, "the_cell's_moment_μB": 5, "moment_on_the_guest_μB": 4.47, "highest_filled_orbital": {"eV": 7.88, "percent_on_the_guest": 30}, "lowest_empty_orbital": {"eV": 10.1, "percent_on_the_guest": 9}}, "-1": {"nearest_atoms_Å": {"F": [2.16, 2.21, 2.22, 2.61, 2.66], "Mg": [2.48, 2.69, 2.7]}, "largest_move_of_a_host_atom_Å": 2.62, "the_cell's_moment_μB": 4, "moment_on_the_guest_μB": 3.89, "highest_filled_orbital": {"eV": 7.54, "percent_on_the_guest": 67}, "lowest_empty_orbital": {"eV": 10.1, "percent_on_the_guest": 19}}}}, "DD-RSH-CAM": {"moments_and_shares": "Hirshfeld's and Voronoi's, in our DFT code", "by_charge": {"+5": {"is_settled": false, "nearest_atoms_Å": {"F": [1.74, 1.77, 1.78, 1.79, 1.8, 1.8]}, "largest_move_of_a_host_atom_Å": 1.94, "the_cell's_moment_μB": 2, "moment_on_the_guest_μB": 2.87, "highest_filled_orbital": {"eV": -0.17, "percent_on_the_guest": 0}, "lowest_empty_orbital": {"eV": 8.25, "percent_on_the_guest": 0}}, "+4": {"nearest_atoms_Å": {"F": [1.75, 1.76, 1.77, 1.77, 1.79, 1.79]}, "largest_move_of_a_host_atom_Å": 1.91, "the_cell's_moment_μB": 3, "moment_on_the_guest_μB": 2.86, "highest_filled_orbital": {"eV": -0.17, "percent_on_the_guest": 0}, "lowest_empty_orbital": {"eV": 9.49, "percent_on_the_guest": 67}}, "+3": {"nearest_atoms_Å": {"F": [1.82, 1.86, 1.86, 1.88, 1.99, 2.13]}, "largest_move_of_a_host_atom_Å": 2.82, "the_cell's_moment_μB": 4, "moment_on_the_guest_μB": 3.73, "highest_filled_orbital": {"eV": 0.1, "percent_on_the_guest": 31}, "lowest_empty_orbital": {"eV": 11.04, "percent_on_the_guest": 75}}, "+2": {"nearest_atoms_Å": {"F": [1.97, 1.97, 1.98, 2.31, 2.34, 2.38]}, "largest_move_of_a_host_atom_Å": 2.22, "the_cell's_moment_μB": 5, "moment_on_the_guest_μB": 4.68, "highest_filled_orbital": {"eV": 1.6, "percent_on_the_guest": 64}, "lowest_empty_orbital": {"eV": 14.39, "percent_on_the_guest": 8}}, "+1": {"nearest_atoms_Å": {"F": [1.95, 2.0, 2.0, 2.17]}, "largest_move_of_a_host_atom_Å": 1.35, "the_cell's_moment_μB": 4, "moment_on_the_guest_μB": 4.25, "highest_filled_orbital": {"eV": 8.58, "percent_on_the_guest": 38}, "lowest_empty_orbital": {"eV": 13.99, "percent_on_the_guest": 18}}, "0": {"nearest_atoms_Å": {"F": [2.02, 2.09, 2.1, 2.25]}, "largest_move_of_a_host_atom_Å": 1.33, "the_cell's_moment_μB": 5, "moment_on_the_guest_μB": 4.7, "highest_filled_orbital": {"eV": 9.65, "percent_on_the_guest": 33}, "lowest_empty_orbital": {"eV": 14.96, "percent_on_the_guest": 3}}, "-1": {"nearest_atoms_Å": {"F": [2.14, 2.17, 2.18], "Mg": [2.64]}, "largest_move_of_a_host_atom_Å": 2.65, "the_cell's_moment_μB": 4, "moment_on_the_guest_μB": 4.37, "highest_filled_orbital": {"eV": 10.11, "percent_on_the_guest": 34}, "lowest_empty_orbital": {"eV": 14.92, "percent_on_the_guest": 4}}}}}, "structure": {"host": {"relaxed_in": "r²SCAN", "relaxed_by": "our DFT code", "cell": {"a": 4.619, "c": 3.045}, "sites": [["Mg", "2a", 0, 0, 0], ["F", "4f", 0.303, 0.303, 0]], "starting_structure": "a measured one from the Crystallography Open Database"}, "defect_in_r²SCAN": {"supercell_vectors_Å": [[9.239, 0.0, -3.045], [0.0, 4.619, -9.134], [4.619, 9.239, 0.0]], "the_16_nearest_atoms_from_the_guest_by_charge_Å": {"+4": [["F", 0.96, -1.52, 0.0], ["F", -0.96, 1.52, 0.0], ["F", 1.05, 0.75, 1.29], ["F", -1.05, -0.75, -1.29], ["F", 1.05, 0.74, -1.31], ["F", -1.05, -0.74, 1.31], ["Mg", -0.05, -2.58, -1.6], ["Mg", 0.05, 2.58, 1.6], ["Mg", 0.04, -2.59, 1.61], ["Mg", -0.04, 2.6, -1.61], ["F", -0.97, -3.16, 0.02], ["F", 0.96, 3.16, -0.02], ["F", 0.94, -1.48, 2.97], ["F", -0.94, 1.48, -2.97], ["F", -0.94, 1.53, 2.96], ["F", 0.94, -1.53, -2.96]], "+3": [["F", -1.31, -1.3, -0.05], ["F", 1.11, 1.52, -0.11], ["F", 0.85, -0.72, -1.53], ["F", -0.97, 0.9, 1.38], ["F", 0.97, -0.77, 1.57], ["F", -1.04, 1.0, -1.64], ["Mg", 0.27, 2.45, -1.68], ["Mg", 0.03, 0.1, 3.08], ["F", 1.31, -2.95, -0.04], ["Mg", -0.07, 0.01, -3.23], ["F", -1.22, 3.17, -0.23], ["F", 3.25, -1.37, -0.03], ["Mg", -2.34, -2.18, 1.54], ["Mg", 2.32, -2.2, -1.56], ["F", 1.3, 1.6, 2.9], ["F", -1.37, -1.28, 3.02]], "+2": [["F", 0.71, -0.34, 1.81], ["F", 0.7, -0.32, -1.82], ["F", -1.83, -0.76, -0.02], ["F", 1.29, 1.92, -0.02], ["F", -1.08, 1.7, 1.38], ["F", -1.1, 1.72, -1.44], ["F", 1.0, -2.37, -0.01], ["Mg", -0.33, 2.83, -0.02], ["F", 2.82, -0.69, -0.01], ["Mg", 2.08, -1.69, -1.58], ["Mg", 2.12, -1.71, 1.58], ["Mg", -0.31, 0.71, 3.09], ["Mg", -0.32, 0.73, -3.12], ["Mg", -2.65, -1.68, 1.54], ["Mg", -2.66, -1.66, -1.58], ["F", -1.76, -0.67, 3.0]], "+1": [["F", 0.09, 1.94, -0.02], ["F", -0.25, -0.87, 1.78], ["F", -0.24, -0.86, -1.79], ["F", 1.96, -1.32, -0.02], ["Mg", -2.56, 0.46, -0.01], ["F", 2.32, 1.04, 1.47], ["Mg", 1.09, -2.28, 1.59], ["Mg", 1.08, -2.3, -1.6], ["F", 0.11, -3.01, 0.0], ["F", 2.38, 1.06, -1.52], ["F", -2.36, 1.15, 1.74], ["F", -2.83, -1.39, 0.0], ["F", -2.35, 1.15, -1.76], ["Mg", 1.09, 2.6, 1.55], ["Mg", 1.08, 2.61, -1.57], ["Mg", -1.3, 0.16, 3.09]], "-1": [["F", 1.62, 1.47, 0.02], ["F", 1.22, -0.78, -1.68], ["F", 1.22, -0.76, 1.7], ["Mg", -0.44, -2.43, 0.03], ["F", -0.73, 2.03, 1.5], ["F", -0.78, 2.05, -1.55], ["Mg", -2.2, 0.52, 1.46], ["Mg", -2.2, 0.52, -1.47], ["Mg", 2.58, 0.59, 1.56], ["Mg", 2.61, 0.56, -1.6], ["Mg", 0.16, 3.14, -0.08], ["F", -1.25, -0.39, 3.06], ["F", -1.24, -0.36, -3.07], ["F", 3.42, -0.32, 0.01], ["F", -0.8, -2.9, -1.79], ["F", -3.17, 1.49, -0.01]]}}}, "notes": {"on all the methods": ["Charges from +5 to −1 were calculated, in a supercell of 78 atoms whose images lie 9.7 Å apart. There, at one mean-value k-point, away from Γ, VASP relaxed 218 defect structures with PBEsol, and then, with r²SCAN, the best at each charge that the defect held. A relaxation stops, often at its first step in the second functional, once it is predicted to gain under 4 meV more in the first or 8 meV in the second (16 after its first step), and that gain is counted. One that runs out of steps may have up to 50 meV left. The size correction (after Kumagai and Oba) uses a static permittivity of 4.6 to 5.4 by axis. Of the structures in PBEsol, 136 began from random places, at charges of +4, +3, +2, +1, 0 and −1, and four of these came to no usable end. An earlier best structure at each such charge was also relaxed further in PBEsol, towards a tolerance of 0.2 meV. Where PBEsol left other forms near the best there, the lowest few were relaxed in r²SCAN too. Last, nine in PBEsol began from the best structure of a nearby charge, which led to a lower state at a charge of +3. That stage, with its finds carried to nearby charges, lowered the first supercell's own state by 0.32 eV at +3, 0.19 eV at +2, 0.41 eV at 0 and 0.68 eV at −1. Since the first supercell's size can decide between close structures, six more of them, at charges of +3, +2 and −1, were relaxed in r²SCAN in a larger one too. No clearly lower state came of that. After all that, one more structure was supplied, since other runs of ours suggested a lower state or a further stable charge. At +3 there was one that we had reached by relaxations, at this charge or others, from a starting structure with the guest in a host atom's place and that atom beside it. That one was relaxed in r²SCAN in the first supercell and, if it was sound there, in the larger one, which decides. That lowered r²SCAN's own state by 0.45 eV at +3. Each form that we had reached so was also tried in PBEsol at any nearby charge where it seemed promising, and only the best were supplied.", "But for what was supplied, only its likeliest places and some random ones were calculated, so a lower one may have been missed.", "A guest that takes a host atom's site, and leaves that atom between the others, can count as this defect too, but the search often misses such forms. The values aren't compared with those of the two as separate defects, which may cost less.", "Only the nearest neighbours are listed, so longer bonds may be left out.", "Every value leaves out spin–orbit coupling, which in r²SCAN hardly changes the host's gap.", "The host was relaxed with its symmetry kept. On a coarser k-mesh that both codes took, VASP's gap with the supercell's PAW files differs from our DFT code's in HSE06 by −0.035 eV (−0.4%), and in DD-RSH-CAM by −0.087 eV (−0.6%). The conduction-band bottom is set by our DFT code's gap, so depths below it from VASP's cells would change by as much against VASP's own.", "DD-RSH-CAM's share of exact exchange comes from the electronic permittivity in r²SCAN, and wasn't made self-consistent. Fitted to the screening in the random-phase approximation on r²SCAN's bands, its inverse range is 1.53 Å⁻¹.", "The search can still miss a lower structure. In 91 settled defects of a random sample, twelve further random starting structures at each charge that they held lowered the least energy at some Fermi level by over 0.1 eV in 11, in r²SCAN's first supercell. The median of those falls was 0.4 eV (17% of the gap), and the largest 1.9 eV. Counting unstable charges too, 27 of 424 states fell by over 0.1 eV. This record's search had one more round than was tested there, and how often that still misses a structure wasn't measured.", "At a charge of +3, +2 and 0, the search's last stage replaced its earlier state, for a gain of under 0.5 eV. That earlier state could still be the lower in a larger supercell or a hybrid.", "To scale any error here, 0.1 eV is 1.1% of this crystal's gap in HSE06. The tests and other runs of ours that the methods' notes cite mostly used earlier builds of the programs."], "on r²SCAN": ["In r²SCAN the two codes differ on the level (+4/+3) by 0.22 eV, or 2% of the gap.", "Aligned by the mean electrostatic potential, HSE06's valence-band top lies 1.13 eV below r²SCAN's, and its conduction-band bottom 0.29 eV above r²SCAN's, whose gap is 8.05 eV with the supercell's settings. Unless it is said below, a deep level stays put while those edges move, so its depth changes by that edge's shift.", "With r²SCAN, VASP also relaxed the states that are stable or nearly so in a larger supercell, of 192 atoms whose images lie 13.1 Å apart, and corrected them likewise. That changed their energies by −0.39 eV at +4, −0.11 eV at +3, +0.09 eV at +2, −0.01 eV at +1, −0.04 eV at 0 and −0.06 eV at −1. The results include those changes, while the structures and the relaxation that follows a capture are the first cell's. Any other charge takes the change of the nearest one that was repeated. Counting from the valence-band top, the first cell alone gave (+4/+3) at 0.24 eV; (+3/+2) at 2.07 eV; (+2/+1) at 6.87 eV; (+1/−1) at 8.33 eV. A still larger cell might move (+4/+3) and (+3/+2) by up to as much again, either way.", "The level (+1/−1) takes more than one electron at once, but there the charge 0 lies 0.01 eV higher, so near that a negative U isn't shown.", "At a charge of +3, with four unpaired electrons and 96% of the atoms' spin on one Mn, it has 6 F at 1.84 to 2.18 Å, and one Mg atom has moved 2.8 Å away from it. At a charge of +2, with five unpaired electrons and 96% of the atoms' spin on one Mn, it has 4 F at 1.97 to 2.32 Å, and one Mg atom has moved 2.2 Å away from it. At a charge of +4, with three unpaired electrons and 95% of the atoms' spin on one Mn, it has 6 F at 1.80 to 1.84 Å, and 2 Mg atoms have moved 1.9 Å away from it. At a charge of +1, with four unpaired electrons and 96% of the atoms' spin on one Mn, it has 4 F at 1.94 to 2.36 Å, and one Mg atom has moved 1.3 Å away from it. At a charge of −1, with four unpaired electrons and 95% of the atoms' spin on one Mn, it has 4 F at 2.19 to 2.63 Å and 1 Mg at 2.47 Å, and one F atom has moved 2.6 Å away from it.", "At a charge of +1 the defect can capture a hole from the valence-band top, which frees 6.77 eV. The atoms then move, by 8.0 amu^½ Å in mass-weighted distance, and give 2.72 eV to phonons, so the emission peaks at 4.05 eV. Of that relaxation, 0.79 eV is the correction for the cell's size, mostly for the ions' polarisation beyond it. The motion and its forces are only those within the cell. By the forces that set off that motion, the phonons' mean energy is 42 meV, and so the Huang–Rhys factor is 65. That makes the band 0.79 eV wide at half its height in the cold, and 0.97 eV at 300 K. The two states' parabolas cross 1.5 eV up, which is the classical barrier to capture without light. Any error in HSE06's gap passes into these energies. Stiff modes rule the phonons' mean energy, so the Huang–Rhys factor is a lower bound. This isn't the light of a transition within Mn's own d or f shells, which wasn't calculated. The hole is taken from its band's edge, though by this method it first traps itself in this crystal, by 1.42 eV, which would lower the zero-phonon line by as much. In our tests of an earlier version of this method in GaN, emission peaks were 0.15 to 0.9 eV too low, or 4 to 26% of its gap.", "Where Mn has a partly filled d or f shell, its levels are less sure, since r²SCAN misplaces such a shell. The study stops at a charge of −1, though the defect may have room for more electrons. So a level may be missing, and the formation energy too high where the Fermi level is high.", "No formation energy is given at a charge of +5, where the spin that lay lowest in PBEsol had some of its charge in a band, so that the one that was kept may be an excited state.", "With the Fermi level less than 4.08 eV above the valence-band top its energy is below zero, so it would form until it had pushed the Fermi level back.", "The size correction reaches 6.4 eV in the first supercell, so the energy at a charge of +4, +3 and +2 is less sure. The level (+4/+3) lies inside r²SCAN's own valence band, and would leave the gap if it moved with that edge to HSE06's. By this method, the last hole at a charge of +4 is bound hardly more deeply, if at all, than one that traps itself in the perfect crystal, which gains 1.42 eV with its self-interaction avoided. So it may belong or pass to the host, and that charge may not be stable. HSE06 often makes so wide a gap too narrow, by a few tenths of an eV or, in the widest, by over 2 eV, so levels may lie further from one edge or both than is given, and one just inside the true gap may be missed. The edges' error also passes into the formation energies of charged states, and of those with a shallow or localised carrier.", "The chemical potentials rest on energies at 0 K in r²SCAN, by our DFT code, of the elements, the host and any competing phases, each relaxed within its symmetry and searched for lower magnetic states in small cells. Those phases were picked from lists of known and predicted crystals by earlier calculations and learned potentials' estimates, so one may have been missed. Unmeasured cells that seem to be only the host with a little of the guest weren't counted.", "At a charge of +3 it has in effect taken one Mg's site in the first supercell, so the atom without a site is the host's.", "At a charge of +2 and −1 it has pushed one Mg so far that it may have taken that atom's site, and left that atom as the interstitial. The two may then cost less apart."], "on HSE06": ["Our DFT code then relaxed the perfect cell and 14 of the defect's structures in HSE06, on the same lattice. The perfect cell's atoms hardly moved. The valence-band top and the gap of 9.47 eV are HSE06's by our DFT code for the crystal's own cell, whose atoms were relaxed likewise, but on a k-mesh and with its symmetry kept. That hardly changed the gap.", "At each structure's end our DFT code searched for a lower electronic state, with the net spin free. The atoms were held in that search, so it can miss a state that is lower only once they have moved. For the states that count it found none more than 0.03 eV lower.", "At a charge of +5 the defect was also relaxed from the structure and spin that it has in DD-RSH-CAM, which gave the state that counts, whose gain on relaxing is from there. At a charge of +1 the defect was also relaxed from the structure and spin that it has in DD-RSH-CAM, which gave no clearly lower state that it holds tightly. At a charge of 0 the defect was also relaxed from the structure and spin that it has in DD-RSH-CAM, which gave no clearly lower state that it holds tightly. At a charge of −1 the defect was also relaxed from the structure and spin that it has in DD-RSH-CAM, which gave no clearly lower state that it holds tightly. Last, this hybrid relaxed the defect straight from each supplied structure. At +3 that gave the state that counts, whose gain on relaxing is from there.", "With r²SCAN, VASP also relaxed the states that are stable or nearly so in a larger supercell, of 192 atoms whose images lie 13.1 Å apart, and corrected them likewise. That changed their energies by −0.39 eV at +4, −0.11 eV at +3, +0.09 eV at +2, −0.01 eV at +1, −0.04 eV at 0 and −0.06 eV at −1. HSE06 wasn't run in that cell, and its energies at those charges are given the same changes. A still larger cell might move a level by up to as much again, either way. Any other charge takes the change of the nearest one that was repeated.", "As the Fermi level rises through the gap, the defect's charge goes from +4 to +3, then +2, then +1, then 0, then −1. (+4/+3) lies 0.10 eV above the valence-band top and 9.37 eV below the conduction-band bottom. (+3/+2) lies 2.19 eV above the valence-band top and 7.28 eV below the conduction-band bottom. (+2/+1) lies 7.00 eV above the valence-band top and 2.47 eV below the conduction-band bottom. (+1/0) lies 8.35 eV above the valence-band top and 1.12 eV below the conduction-band bottom. (0/−1) lies 8.38 eV above the valence-band top and 1.08 eV below the conduction-band bottom.", "Counting from the valence-band top, the study from r²SCAN's energies, in the same gap, has (+4/+3) at 0.52 eV; (+3/+2) at 2.27 eV; (+2/+1) at 6.77 eV; (+1/−1) at 8.31 eV.", "At a charge of +3, with four unpaired electrons and 92% of the atoms' spin on one Mn, it has 6 F at 1.83 to 2.17 Å, and one Mg atom has moved 2.8 Å away from it. At a charge of +4, with three unpaired electrons and 92% of the atoms' spin on one Mn, it has 6 F at 1.78 to 1.82 Å, and 2 Mg atoms have moved 1.9 Å away from it. At a charge of +2, with five unpaired electrons and 92% of the atoms' spin on one Mn, it has 4 F at 1.94 to 2.31 Å, and one Mg atom has moved 2.2 Å away from it. At a charge of +1, with four unpaired electrons and 90% of the atoms' spin on one Mn, it has 4 F at 1.92 to 2.33 Å, and one Mg atom has moved 1.3 Å away from it. At a charge of 0, with five unpaired electrons and 90% of the atoms' spin on one Mn, it has 4 F at 2.01 to 2.36 Å, and one Mg atom has moved 1.2 Å away from it.", "The defect's own relaxation in HSE06 gained 0.29 eV at +5, 0.03 eV at +4, 0.02 eV at +3, 0.01 eV at +2, 0.01 eV at +1, 0.10 eV at 0 and 0.01 eV at −1.", "At a charge of +1 the defect can capture a hole from the valence-band top, which frees 7.00 eV. The atoms then move, by 8.1 amu^½ Å in mass-weighted distance, and give 2.64 eV to phonons, so the emission peaks at 4.36 eV. Of that relaxation, 0.79 eV is the correction for the cell's size, mostly for the ions' polarisation beyond it. The motion and its forces are only those within the cell. By the forces that set off that motion, the phonons' mean energy is 41 meV, and so the Huang–Rhys factor is 64. That makes the band 0.78 eV wide at half its height in the cold, and 0.95 eV at 300 K. The two states' parabolas cross 1.8 eV up, which is the classical barrier to capture without light. Any error in HSE06's gap passes into these energies. Stiff modes rule the phonons' mean energy, so the Huang–Rhys factor is a lower bound. This isn't the light of a transition within Mn's own d or f shells, which wasn't calculated. This hybrid's light, as it's calculated here, wasn't checked against measurement.", "Where Mn has a partly filled d or f shell, its levels are less sure, since its starting structures and spins come mostly from semilocal functionals, and a hybrid too can misplace such a shell. That near the valence-band top, and at so high a charge, (+4/+3) may not lie in the gap at all, given the error of the correction for the cell's size. The study stops at a charge of −1, though the defect may have room for more electrons. So a level may be missing where the Fermi level is high.", "The charge 0 is stable by only 0.02 eV, which is within this method's error, so it may not be stable at all. In the study in r²SCAN, the last hole at a charge of +4 is bound hardly more deeply, if at all, than one that traps itself in the perfect crystal, which gains 1.42 eV with its self-interaction avoided. So it may belong or pass to the host, and that charge may not be stable. HSE06 often makes so wide a gap too narrow, by a few tenths of an eV or, in the widest, by over 2 eV, so levels may lie further from one edge or both than is given, and one just inside the true gap may be missed.", "At a charge of +3 it has in effect taken one Mg's site in the first supercell, so the atom without a site is the host's.", "At a charge of +2 it has pushed one Mg so far that it may have taken that atom's site, and left that atom as the interstitial. The two may then cost less apart."], "on DD-RSH-CAM": ["Our DFT code then relaxed the perfect cell and 13 of the defect's structures in DD-RSH-CAM, on the same lattice. The perfect cell's atoms moved by up to 0.01 Å, which gained 0.03 eV, and the defect's structures were given the same moves beforehand. The valence-band top and the gap of 14.21 eV are DD-RSH-CAM's by our DFT code for the crystal's own cell, whose atoms were relaxed likewise, but on a k-mesh and with its symmetry kept. That widened the gap by 0.01 eV. DD-RSH-CAM's share of exact exchange falls from 100% at short range to 51% at long range, which is the inverse of the crystal's electronic permittivity, and is half way between at 0.3 Å.", "At a charge of +5 the last holes include some on the host's atoms, up to 3.4 Å from the guest. Their level of 1.16 eV is hardly deeper, if at all, than that of a hole in the perfect crystal, which we estimate at 3.00 eV. So that charge isn't counted. Whether a charge more positive than +4 is stable isn't known.", "At each structure's end our DFT code searched for a lower electronic state, with the net spin free. The atoms were held in that search, so it can miss a state that is lower only once they have moved. At a charge of +5 the state that counts is that search's, with two unpaired electrons, and lies 6.00 eV below the state with no net spin from which the search began, which is part of its gain on relaxing.", "At a charge of +1 the defect was also relaxed from the structure and spin that it has in HSE06, which gave no clearly lower state that it holds tightly. At a charge of 0 the defect was also relaxed from the structure and spin that it has in HSE06, which gave no clearly lower state that it holds tightly. At a charge of −1 the defect was also relaxed from the structure and spin that it has in HSE06, which gave no clearly lower state that it holds tightly. Last, this hybrid relaxed the defect straight from each supplied structure. At +3 that gave the state that counts, whose gain on relaxing is from there.", "With r²SCAN, VASP also relaxed the states that are stable or nearly so in a larger supercell, of 192 atoms whose images lie 13.1 Å apart, and corrected them likewise. That changed their energies by −0.39 eV at +4, −0.11 eV at +3, +0.09 eV at +2, −0.01 eV at +1, −0.04 eV at 0 and −0.06 eV at −1. DD-RSH-CAM wasn't run in that cell, and its energies at those charges are given the same changes. A still larger cell might move a level by up to as much again, either way. Any other charge takes the change of the nearest one that was repeated.", "As the Fermi level rises through the gap, the defect's charge seems to go from +5 to +4, then +3, then +2, then +1, then 0, then −1. (+5/+4) isn't settled, and came out 1.16 eV above the valence-band top and 13.06 eV below the conduction-band bottom. (+4/+3) lies 2.08 eV above the valence-band top and 12.13 eV below the conduction-band bottom. (+3/+2) lies 4.88 eV above the valence-band top and 9.33 eV below the conduction-band bottom. (+2/+1) lies 10.81 eV above the valence-band top and 3.41 eV below the conduction-band bottom. (+1/0) lies 11.61 eV above the valence-band top and 2.60 eV below the conduction-band bottom. (0/−1) lies 12.60 eV above the valence-band top and 1.61 eV below the conduction-band bottom.", "Counting from the valence-band top, the study from r²SCAN's energies, in HSE06's gap of 9.5 eV, has (+4/+3) at 0.52 eV; (+3/+2) at 2.27 eV; (+2/+1) at 6.77 eV; (+1/−1) at 8.31 eV. That puts (+4/+3) 8.95 eV, (+3/+2) 7.19 eV, (+2/+1) 2.70 eV and (+1/−1) 1.16 eV below HSE06's conduction-band bottom.", "At a charge of +3, with four unpaired electrons and 93% of the atoms' spin on one Mn, it has 6 F at 1.82 to 2.13 Å, and one Mg atom has moved 2.8 Å away from it. At a charge of +4, with three unpaired electrons and 95% of the atoms' spin on one Mn, it has 6 F at 1.75 to 1.79 Å, and 2 Mg atoms have moved 1.9 Å away from it. At a charge of +2, with five unpaired electrons and 94% of the atoms' spin on one Mn, it has 6 F at 1.97 to 2.38 Å, and one Mg atom has moved 2.2 Å away from it. At a charge of +5, with two unpaired electrons and 72% of the atoms' spin on one Mn, it has 6 F at 1.74 to 1.80 Å, and 2 Mg atoms have moved 1.9 Å away from it. At a charge of +1, with four unpaired electrons and 89% of the atoms' spin on one Mn, it has 4 F at 1.95 to 2.17 Å, and one Mg atom has moved 1.4 Å away from it.", "The defect's own relaxation in DD-RSH-CAM gained 7.10 eV at +5, 0.37 eV at +4, 0.18 eV at +3, 0.11 eV at +2, 0.21 eV at +1, 0.68 eV at 0 and 0.33 eV at −1.", "At a charge of +3 the defect can capture an electron from the conduction-band bottom, which frees 9.33 eV. The atoms then rearrange, by 14.3 amu^½ Å in mass-weighted distance, and give 2.83 eV to phonons, so the emission peaks at 6.50 eV. Of that relaxation, 0.54 eV is the correction for the cell's size, mostly for the ions' polarisation beyond it. The motion and its forces are only those within the cell. An atom moves by 1.5 Å or more, even to the nearest copy of the final structure. Any error in DD-RSH-CAM's gap passes into these energies. So this capture's relaxation may include a step from one well to another, which one pair of parabolas doesn't describe, and no phonon energy, Huang–Rhys factor, barrier or width is given. This isn't the light of a transition within Mn's own d or f shells, which wasn't calculated. This hybrid's light, as it's calculated here, wasn't checked against measurement.", "Where Mn has a partly filled d or f shell, its levels are less sure, since its starting structures and spins come mostly from semilocal functionals, and a hybrid too can misplace such a shell. At a charge of +5 the correction for the cell's size is 8.8 eV. It takes the charge as a point, and hasn't been tested here at so high a charge, so what rests on that state is less sure than usual. The study stops at a charge of −1, though the defect may have room for more electrons. So a level may be missing where the Fermi level is high.", "In the study in r²SCAN, the last hole at a charge of +4 is bound hardly more deeply, if at all, than one that traps itself in the perfect crystal, which gains 1.42 eV with its self-interaction avoided. So it may belong or pass to the host, and that charge may not be stable. In our tests on seven alkali halides, DD-RSH-CAM's gap was within 0.45 eV of the measured one in five, and 0.8 and 1.3 eV too wide in the two fluorides. So this gap may be too wide, and levels may lie nearer one edge or both than is given.", "The search can miss holes that are trapped on separate anions, and the hybrid was given a further start for them only where its notes say so, on one choice of atoms. So a state with several holes may lie lower than any here, by some tenths of an eV or more, which would move or add levels on the valence band's side.", "At a charge of +3 and +2 it has in effect taken one Mg's site in the first supercell, so the atom without a site is the host's."]}, "run_times": ["HSE06 single point, with a search for lower states, in our DFT code, 2 runs (78 to 79 atoms): 225 to 446 s each on 8 vCPUs (AMD EPYC, Intel Xeon).", "HSE06 relaxation, with a search for lower states, in our DFT code, 15 runs (78 to 79 atoms): 119 to 2,229 s each on 8 vCPUs (AMD EPYC, Intel Xeon).", "HSE06 band edges of the host in our DFT code (6 atoms): 5 s on 16 vCPUs (AMD EPYC).", "HSE06 relaxation of the host's own cell in our DFT code (6 atoms): 10 s on 8 vCPUs (AMD EPYC).", "HSE06 band edges of the host in our DFT code (6 atoms): 11 s on 8 vCPUs (AMD EPYC).", "DD-RSH-CAM single point, with a search for lower states, in our DFT code (78 atoms): 546 s on 8 vCPUs (AMD EPYC).", "DD-RSH-CAM relaxation, with a search for lower states, in our DFT code, 14 runs (78 to 79 atoms): 270 to 7,653 s each on 8 vCPUs (AMD EPYC, Intel Xeon).", "DD-RSH-CAM band edges of the host in our DFT code (6 atoms): 10 s on 16 vCPUs (AMD EPYC).", "DD-RSH-CAM relaxation of the host's own cell in our DFT code (6 atoms): 80 s on 8 vCPUs (Intel Xeon).", "DD-RSH-CAM band edges of the host in our DFT code (6 atoms): 14 s on 8 vCPUs (AMD EPYC).", "HSE06 relaxation, with a search for lower states, in our DFT code (79 atoms): 23 s on one H100.", "DD-RSH-CAM relaxation, with a search for lower states, in our DFT code, 2 runs (79 atoms): 33 to 53 s each on one H100.", "DD-RSH-CAM single point, with a search for lower states, in our DFT code (79 atoms): 22 s on one H100.", "HSE06 single point of a reference in our DFT code (29 atoms): 1,838 s on 8 vCPUs (AMD EPYC).", "r²SCAN single point, with a search for lower states, in our DFT code, 6 runs (78 to 79 atoms): 30 to 193 s each on 8 vCPUs (AMD EPYC, Intel Xeon).", "r²SCAN single point of a reference in our DFT code (29 atoms): 115 s on 8 vCPUs (AMD EPYC)."]}